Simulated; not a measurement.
{"formula": "CsPb(CO3)F", "space_group": "P-6m2", "property": "large polarons", "method": {"name": "r²SCAN, by Fröhlich's model and Feynman's solution of it, from the band masses, the Born charges and the vibrations at Γ", "program": "dft", "known_error": "In our tests on six simple semiconductors and halides, the electrons' coupling lay within 20% of the value that follows from measurements in five (listed by Devreese, arXiv:cond-mat/0004497) and was half of it in CuCl (whose measured phonon we took from memory), and holes, edges of d or f bands and compounds of Pb, Bi or Po weren't tested."}, "notes": ["The values leave out spin–orbit coupling.", "The remaining notes are on the crystal's structure and ground state.", "The gap in r²SCAN is typically 20 to 30% too narrow, by our tests.", "With spin–orbit coupling a gap in r²SCAN is usually too narrow, so it needn't be nearer the real one than the gap without."], "values": {"electron_frohlich_coupling": null, "electron_polaron_binding_meV": null, "electron_polaron_mass_m_e": null, "hole_frohlich_coupling": null, "hole_polaron_binding_meV": null, "hole_polaron_mass_m_e": null, "mean_longitudinal_polar_phonon_meV": null}, "structure": {"cell": {"a": 5.414, "c": 4.985}, "sites": [["Cs", "1a", 0, 0, 0], ["Pb", "1d", "1/3", "2/3", 0.5], ["C", "1f", "2/3", "1/3", 0.5], ["O", "3k", 0.8041, 0.1959, 0.5], ["F", "1c", "1/3", "2/3", 0]], "relaxed_in": "r²SCAN", "starting_structure": "a measured one from the Crystallography Open Database"}, "ground_state": {"method": "r²SCAN", "program": "dft", "energy_above_hull_meV_per_atom": 0, "magnetic_order": "none"}, "notes_on_the_results": {"notes": ["A vibration at Γ is imaginary, at 98i cm⁻¹, so the crystal would distort. That vibration's kinetic energy is 92% F. The model can't be solved with that vibration. ε∞, which doesn't depend on the vibrations, is 3.16."]}, "run_times": {"this_property": ["r²SCAN DFPT Γ-point phonons, permittivity and Born charges with their ground state (7 atoms, 5×5×5 k-mesh, further k-points of its own for the field's response): 50 s on 4 vCPUs (AMD EPYC).", "r²SCAN single point with band energies, 3 runs (7 atoms, 5×5×5 k-mesh): from 6 s (bands at 1 k-point) to 10 s (bands at 57 k-points) on 4 vCPUs (AMD EPYC), summing to 25 s.", "Together these used 5.0 vCPU-minutes."]}}